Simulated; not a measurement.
{"formula": "SnF2", "space_group": "P4_12_12", "property": "band gap", "method": {"name": "HSE06, without phonons or spin–orbit coupling, but for the values that name the coupling", "program": "dft", "known_error": "In our tests on ten ionic halides to which it gave 4 to 6 eV, HSE06 was 1.1 to 2.6 eV narrower than the measured band gap."}, "notes": ["HSE06's band edges were sought on its k-mesh, at points where the ground state's bands lie at or near their edges, and where its own levels pointed to a narrower gap. So a place that symmetry doesn't fix is usually taken from those bands, and is only rough.", "The change that spin–orbit coupling makes to the gap is from HSE06 made self-consistent with it.", "Coordinates of k are in the reciprocal axes of the conventional cell.", "The remaining notes are on the crystal's structure and ground state.", "A real form can lie above another if it is made at high pressure or temperature. DFT can also misrank two forms, as r²SCAN puts rutile above anatase, and hcp Co above bcc."], "values": {"band_gap_eV": 4.2, "gap_type": "indirect", "valence_top_at": "Γ", "conduction_bottom_at": "M", "least_direct_gap_eV": 4.91, "least_direct_gap_at": "near k = (0.25, 0.25, 0)", "band_gap_with_spin_orbit_eV": 4.18, "least_direct_gap_with_spin_orbit_eV": 4.84}, "structure": {"cell": {"a": 5.056, "c": 8.594}, "sites": [["Sn", "4a", 0.0024, 0.0024, 0], ["F", "8b", 0.1349, 0.2789, 0.6569]], "relaxed_in": "r²SCAN", "starting_structure": "a calculated one from the Materials Project"}, "ground_state": {"method": "r²SCAN", "program": "dft", "energy_above_hull_meV_per_atom": 8, "band_gap_eV": 3.66, "band_gap_with_spin_orbit_eV": 3.64, "magnetic_order": "none"}, "notes_on_the_results": {"notes": ["The remaining notes are on the crystal's structure and ground state.", "The crystal lies 8 meV per atom above another structure of this formula, one from our own calculations in space group Pbcn."]}, "run_times": {"this_property": ["HSE06 single point with band energies, 2 runs (12 atoms, bands at 2 k-points): 13 s (18 k-points) and 19 s (32 k-points) on 16 vCPUs (AMD EPYC).", "HSE06+SOC single point with band energies (12 atoms, 18 k-points, bands at 2 k-points): 96 s on 16 vCPUs (AMD EPYC).", "Together these used 34 vCPU-minutes."]}}